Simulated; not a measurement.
{"formula": "PrMg", "space_group": "Pm-3m", "property": "optical response and colour of a metal", "method": {"name": "r²SCAN", "program": "our DFT code", "known_error": "In our tests on 21 metals, its reflectance near 633 nm missed the measured one by 4 percentage points in the median, but by 19 to 28 in copper, TiN and AuAl₂, and in an earlier test by 38 in VN."}, "notes": ["The spectrum is that of independent particles, without local fields or spin–orbit coupling. The free electrons' damping isn't calculated, but taken as 0.1 eV. The transitions between bands are smeared by 0.1 eV, and their lifetimes, which would smooth peaks and dips, are left out.", "A reflectance is a flat surface's at normal incidence, and the colour is that of its mirror reflection in daylight. They and ε are means over polarisations. The film is free-standing and has that mean ε, and the sunlight is AM1.5G. The sphere is far smaller than the wavelength, and a value for a range is a mean over photon energy. The dip is the lowest clear local minimum from 390 to 750 nm, and its place is only rough.", "The 4f electrons of Pr are held in the core, so every transition from or to them is missing.", "The lowest plasmon is taken as the first energy at which ε₁ rises through zero with an ε₂ under 2, or under 5 if that zero is sharp. The strongest peak of energy loss can lie far higher. Over 8 eV ε₁ often grazes zero, so the plasmon can be many eV wide, and another zero could have counted. Its energy hasn't been tested against measurement.", "The remaining notes are on the crystal's structure and ground state.", "Pr is calculated as trivalent, with its 4f electrons held in the core, so their moment and levels are left out. Its PAW file is pslibrary's, regenerated with an added f projector that was set by agreement with VASP."], "caution": "The crystal's structure or ground state is in some doubt; see the notes after the results.", "values": {"unscreened_plasma_energy_of_free_electrons_eV": 3.48, "lowest_plasmon_eV": 10.9, "interband_onset_eV": null, "reflectance_percent": {"450 nm": 55, "550 nm": 61, "633 nm": 62, "650 nm": 61}, "permittivity_at_633_nm": {"ε1": -6.6, "ε2": 24}, "dip_in_reflectance": {"wavelength_nm": 400, "reflectance_percent": 51}, "interband_ε2": {"0.5 eV": 25, "0.75 eV": 29, "1 eV": 29, "1.25 eV": 31, "1.5 eV": 29, "2 eV": 23, "3 eV": 9.8, "5 eV": 6.4}, "plasmonic_quality_−ε1/ε2_at_633_nm": 0.27, "colour_CIELAB": {"L*": 82, "a*": -1, "b*": 6, "C*": 6}, "sunlight_absorbed_by_an_opaque_piece_percent": 41, "daylight_through_a_10_nm_film_percent": 25, "absorption_of_a_small_sphere_in_water_um2_per_um3": {"400 to 700 nm": 19, "700 to 1350 nm": 4.8}, "mean_interband_ε2_from_800_to_2500_nm": 29}, "structure": {"cell": {"a": 3.923}, "sites": [["Pr", "1a", 0, 0, 0], ["Mg", "1b", 0.5, 0.5, 0.5]], "relaxed_in": "r²SCAN", "starting_structure": "a measured one from the Crystallography Open Database"}, "ground_state": {"method": "r²SCAN", "program": "our DFT code", "energy_above_hull_meV_per_atom": 0, "magnetic_order_without_4f_moments": "none"}, "notes_on_the_results": {"notes": ["The mean ε₁ first rises through zero at 0.60 eV, but with an ε₂ of 32 that is too damped to count as a plasmon. The lowest zero that is sharp, or has little loss, is the plasmon at 10.90 eV.", "Up to 8 eV, the mean ε₂ of the transitions between bands has local peaks of 33 at 1.3 eV and 6.5 at 5.0 eV. It is already over 1 at 0.3 eV, the lowest energy that is looked at, so no onset is given. A clear window, in which it stays under 1 just above the plasmon, is looked for only where the plasmon lies under 5 eV.", "Between 0.5 and 5 eV, a small sphere of it in water absorbs with its most prominent peak at 4.46 eV, where its cross-section for each volume is 128 μm² per μm³ and ε is −2.4 + 3.4i. The sphere's plasmon needs ε₁ near −3.5 and a small ε₂.", "The remaining notes are on the crystal's structure and ground state.", "Learned potentials relaxed some other structures of this formula and put them higher, and DFT didn't calculate them, so one may still be lower."]}, "run_times": {"this_property": ["Our DFT code, r²SCAN single point with independent-particle optics (2 atoms, 11×11×11 k-mesh, 23 empty bands): 16 s on 4 vCPUs (AMD EPYC)."]}}